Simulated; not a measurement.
{"formula": "LaCoRuGa2", "space_group": "I-4m2", "property": "orbital make-up of the electronic states", "method": {"name": "r²SCAN, with Löwdin's projections of the states", "program": "our DFT code", "known_error": "In our tests on 61 crystals, our DFT code and VASP agreed within 0.05 eV on a centre and 1 point on a share nine times in ten, but another choice of orbitals often changes a share by 10 to 60% of itself, and typically moves a centre by 0.1 eV, or by 0.3 for an early metal's d and 0.7 for a metal's p."}, "notes": ["Our DFT code projects the states on free atoms' orbitals, made orthogonal by Löwdin's method, and our own script averages over energy, so counts and shares are approximate.", "A shell's centre is the mean energy of the middle 80% of its filled states, over all its element's atoms, and its marks are the means around their 10% and 90% points. Its count includes its share of the bonds, so a formally empty shell has one too.", "Energies are from the Fermi level, and states are counted down to −12 eV, or −17 for La 5d, Ga 4s and Ga 4p. A shell may have gaps between its marks, so its centre is a mean and needn't be a level. Weight in a distant band can pull a mark far out, and the centre too.", "Densities of states are of both spins, and are converged to about 5%, except beside narrow peaks and in dips. Those at the Fermi level are averaged over about 0.1 eV, so beside a steep edge they take in its tail.", "The rest of the states lies in shells that aren't named, such as most elements' outer s, or in no orbital, as between the atoms. Most metals' empty p shells aren't projected on, so their neighbours' counts and shares take in part of that weight.", "The d shell of La is wide enough to take in part of the neighbours' states, so its weight in the filled states and at the Fermi level can be too high.", "The f shell of La is empty in the free atom, so its count is mixed in from other states, and its weight in the filled states and at the Fermi level depends much on the projection.", "The remaining notes are on the crystal's structure and ground state.", "r²SCAN puts the magnetic metals Cr, Fe and Co too low in energy beside many of their compounds, so one that has been made can seem unstable, most of all where that element is among its competing phases.", "r²SCAN can give a metal moments that are too large, or that the real one lacks, and can choose the wrong order."], "structure": {"cell": {"a": 4.336, "c": 9.661}, "sites": [["La", "2a", 0, 0, 0], ["Co", "2c", 0, 0.5, 0.25], ["Ru", "2d", 0, 0.5, 0.75], ["Ga", "4e", 0, 0, 0.3622]], "relaxed_in": "r²SCAN", "starting_structure": "a calculated one from the Alexandria database"}, "values": {"filled_shells": {"La 5d": {"electrons_per_atom": 2.0, "centre_eV": -2.54, "lower_mark_eV": -6.8, "upper_mark_eV": -0.5}, "La 4f": {"electrons_per_atom": 0.2, "centre_eV": -1.5, "lower_mark_eV": -4.0, "upper_mark_eV": -0.3}, "Co 3d": {"electrons_per_atom": 7.9, "centre_eV": -1.32, "lower_mark_eV": -2.7, "upper_mark_eV": -0.5}, "Ru 4d": {"electrons_per_atom": 7.5, "centre_eV": -1.97, "lower_mark_eV": -3.9, "upper_mark_eV": -0.6}, "Ga 4s": {"electrons_per_atom": 1.1, "centre_eV": -6.77, "lower_mark_eV": -8.1, "upper_mark_eV": -3.6}, "Ga 4p": {"electrons_per_atom": 2.2, "centre_eV": -2.62, "lower_mark_eV": -6.6, "upper_mark_eV": -0.7}}, "states_at_the_fermi_level_per_eV_per_atom": 0.32, "mean_states_per_eV_per_atom_in_ranges_from_the_fermi_level": {"−1.5 to 0 eV": 1.29, "−0.3 to 0 eV": 0.41, "0 to 0.3 eV": 0.5, "0 to 1.5 eV": 0.64}, "shares_at_the_fermi_level_percent": {"Co 3d": 27, "Ga 4p": 26, "La 5d": 21, "Ru 4d": 16, "La 4f": 2, "Ga 4s": 2, "the rest": 6}, "states_at_the_fermi_level_per_eV_per_atom_of_its_element": {"La 5d": 0.34, "La 4f": 0.037, "Co 3d": 0.43, "Ru 4d": 0.25, "Ga 4s": 0.013, "Ga 4p": 0.2}}, "ground_state": {"method": "r²SCAN", "program": "our DFT code", "energy_above_hull_meV_per_atom": 112, "magnetic_order": "ferrimagnetic"}, "notes_on_the_results": {"notes": ["Within 1.5 eV of the Fermi level the density of states, per eV and atom and averaged over about 0.1 eV, is highest (2.04) at −0.65 eV. It stays above half of that from −2.88 to −0.33 eV, which reaches beyond those 1.5 eV. Within 1.5 eV of the Fermi level it is lowest (0.29) at −0.05 eV."]}, "run_times": {"this_property": ["Our DFT code, r²SCAN single point with density of states (5 atoms, 9×9×9 k-mesh, 17×17×17 k-mesh for the density of states, spin-polarised): 46 s on 16 vCPUs (AMD EPYC)."]}}